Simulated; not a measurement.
{"formula": "SmMnO3", "space_group": "Pnma", "property": "lattice thermal conductivity", "of": {"temperature_K": 300}, "method": {"name": "the phonons' Boltzmann equation with three-phonon, four-phonon and isotope scattering but none by spins, and wave-like tunnelling between branches, on forces from r²SCAN+U", "program": "Our DFT code, phono3py 4.13 and FourPhonon 1.3, with our own scripts for the force constants", "known_error": "In our test of r²SCAN near 300 K on 44 crystals that are bonded in three dimensions, it lay typically 13% above single crystals' measured values and 50% above polycrystals', and one in ten was off by a factor of 2. None of those was a metal or a magnet, or held hydrogen."}, "notes": ["The conductivity is a mean over directions, for the perfect lattice as it is at 0 K, whether or not that survives to this temperature.", "The force constants were fitted to the forces in 70 randomly displaced supercells, with Born charges found by perturbation theory in our DFT code with PBEsol+U, on the crystal as relaxed in that, with a U of 3.9 eV on Mn.", "The forces are those of the ferromagnetic state that was calculated, at 0 K. Heat that the spins carry is left out, and so is their scattering of phonons. That scattering would lower the lattice's part, above all where the spins are disordered. In our test at 300 K, MnF₂, MnO and MnTe, and NiO and Fe₂O₃ with a U, came out at 0.7 to 1.4 times their measured conductivities, but Cr₂O₃ at 3.4 times.", "The strongest bonds set the cubic forces' share, which says little of a loosely held atom.", "The carriers' medians are weighted by the heat that each mode carries, and that of the free path needn't be the product of the other two. These medians follow whichever modes still carry the heat, so more scattering can raise them.", "Branches are counted from the lowest at each wavevector.", "The phonons' mesh has 315 wavevectors, and a listed mode's share of the heat is that of all its equivalent wavevectors together. The modes nearest Γ also stand for the longer waves that the mesh misses, so their shares, and those of the lowest frequencies, depend on the mesh.", "Tunnelling between branches is in the conductivity, and is left out of the shares of the heat and of the medians.", "The 4f levels of Sm, which scatter phonons and hold heat in a real crystal, are left out.", "The heat capacity and the diffusivity too are the vibrations' alone.", "Wavevectors q are in the reciprocal axes of the conventional cell.", "Our tests of these vibrations against measurement had no crystal with a partly filled 4f shell in the core.", "The remaining notes are on the crystal's structure and ground state.", "Sm is calculated as trivalent, with its 4f electrons held in the core, so their moment and levels are left out. Its PAW file is pslibrary's, regenerated with an added f projector that was set by agreement with VASP.", "Sm's empty 4f level may really lie below the conduction band, and narrow the gap.", "In our tests on oxides, the gap in r²SCAN with a U missed measured ones by 0.5 eV on average, and was about as often too wide as too narrow.", "r²SCAN+U can choose the wrong magnetic order, or give one to a crystal that really has none."], "values": {"conductivity_W_per_m_K": 6.4, "conductivity_by_axis_W_per_m_K": {"a": 5.3, "b": 7.7, "c": 6.3}, "isotopically_pure_conductivity_W_per_m_K": 6.5, "conductivity_in_100_nm_grains_W_per_m_K": 4.3, "conductivity_by_axis_within_one_100_nm_grain_W_per_m_K": {"a": 3.6, "b": 5.4, "c": 4.0}, "frequency_below_which_heat_is_carried_in_100_nm_grains_cm-1": {"50%": 81, "90%": 384}, "percent_of_heat_by_the_lowest_three_branches_in_100_nm_grains": 59, "lattice_thermal_diffusivity_mm2_per_s": 2.3, "isochoric_heat_capacity_MJ_per_m3_K": 2.8, "heat_carriers": {"median_free_path_nm": 41, "median_speed_km_per_s": 3.0, "median_lifetime_ps": 13, "percent_of_heat_capacity_that_carries_half_the_heat": 0.67}, "frequency_below_which_heat_is_carried_cm-1": {"50%": 66, "90%": 292}, "percent_of_heat_by_frequency_cm-1": {"0 to 50": 33, "50 to 100": 42, "100 to 150": 9, "150 to 200": 2, "200 to 250": 2, "250 to 300": 2, "300 to 350": 1, "350 to 400": 3, "400 to 450": 2, "over 450": 4}, "percent_of_heat_by_branch": {"1": 20, "2": 26, "3": 26, "4": 3, "5": 2, "6": 1, "7 to 60": 22}, "modes_that_carry_the_most_heat": [{"branch": 3, "at": "q = (0, 0, 1/9)", "equivalent_wavevectors": 2, "frequency_cm-1": 41, "speed_km_per_s": 5.8, "lifetime_ps": 63, "percent_of_heat": 5.8}, {"branch": 3, "at": "q = (1/7, 1/5, 0)", "equivalent_wavevectors": 4, "frequency_cm-1": 74, "speed_km_per_s": 5.5, "lifetime_ps": 16, "percent_of_heat": 3.0}, {"branch": 3, "at": "q = (1/7, 1/5, 1/9)", "equivalent_wavevectors": 8, "frequency_cm-1": 84, "speed_km_per_s": 5.2, "lifetime_ps": 11, "percent_of_heat": 3.0}, {"branch": 2, "at": "q = (1/7, 0, 0)", "equivalent_wavevectors": 2, "frequency_cm-1": 30, "speed_km_per_s": 3.6, "lifetime_ps": 66, "percent_of_heat": 3.0}, {"branch": 3, "at": "q = (0, 1/5, 1/9)", "equivalent_wavevectors": 4, "frequency_cm-1": 71, "speed_km_per_s": 5.8, "lifetime_ps": 14, "percent_of_heat": 2.7}, {"branch": 3, "at": "q = (0, 1/5, 0)", "equivalent_wavevectors": 2, "frequency_cm-1": 56, "speed_km_per_s": 6.0, "lifetime_ps": 19, "percent_of_heat": 2.6}, {"branch": 2, "at": "q = (1/7, 1/5, 1/9)", "equivalent_wavevectors": 8, "frequency_cm-1": 45, "speed_km_per_s": 3.0, "lifetime_ps": 26, "percent_of_heat": 2.5}, {"branch": 2, "at": "q = (0, 1/5, 0)", "equivalent_wavevectors": 2, "frequency_cm-1": 33, "speed_km_per_s": 3.6, "lifetime_ps": 44, "percent_of_heat": 2.3}], "heat_capacity_weighted_anharmonic_linewidth_percent_of_frequency": 1.8, "cubic_forces_at_classical_thermal_displacements_percent_of_harmonic": 15, "four_phonon_percent_of_heat_carrying_phonons_scattering": 4, "tunnelling_percent_of_conductivity": 6}, "structure": {"cell": {"a": 5.867, "b": 7.503, "c": 5.365}, "sites": [["Sm", "4c", 0.0781, 0.25, 0.4833], ["Mn", "4a", 0, 0, 0], ["O", "4c", 0.4709, 0.25, 0.6004], ["O", "8d", 0.1785, 0.5492, 0.7087]], "relaxed_in": "r²SCAN+U (U = 1.7 eV on Mn)", "starting_structure": "a measured one from the Crystallography Open Database"}, "ground_state": {"method": "r²SCAN+U", "program": "our DFT code", "energy_above_hull_meV_per_atom": 0, "magnetic_order_without_4f_moments": "ferromagnetic"}, "notes_on_the_results": {"notes": ["The conductivity would be 4% higher without four-phonon scattering, and unchanged in the relaxation-time approximation.", "Our own correction for the longest sound waves, which phono3py's mesh samples poorly, gives 15% of the conductivity.", "The grains' walls are taken to scatter every phonon. The conductivity in grains includes 0.42 W/(m K) of tunnelling, which was calculated again with the walls' scattering added to the modes' widths. The values by axis within one grain include tunnelling.", "Tunnelling isn't calculated again for the mean values without four-phonon scattering and with one isotope of each element, but is held at 0.42 W/(m K).", "By the fitted force constants, the lowest optical mode at Γ is 89 cm⁻¹, moving the atoms mostly along b, with 84% of its kinetic energy on Sm and 12% on Mn; and the lowest mode of the waves that double the cell, at q = (1/2, 0, 1/2), is 70 cm⁻¹, with 80% of its kinetic energy on Sm and 11% on Mn. A mode can be low because its atoms are heavy, so these shares needn't show which atom is held most loosely.", "A separate calculation of its harmonic spectrum, by frozen waves, found no imaginary mode at its own wavevectors.", "The remaining notes are on the crystal's structure and ground state.", "The gap depends on the magnetic order: on the k-points of the final runs in r²SCAN+U, an order with opposed spins at +4.5 meV per Mn has a gap about 1.0 eV wider than the given order's."]}, "run_times": {"this_property": ["Drawing of randomly displaced supercells: 3 s on 4 vCPUs (AMD EPYC).", "Our DFT code, r²SCAN+U single point, 74 runs (spin-polarised): from 57 s (60 atoms, 3×3×3 k-mesh) to 6.6 min (100 atoms, 48 k-points) on 16 vCPUs (AMD EPYC), summing to 2.8 h.", "Our DFT code, PBEsol+U single point, 5 runs (20 atoms, spin-polarised): from 7 s (24 k-points, light settings) to 50 s (160 k-points) on 4 vCPUs (AMD EPYC), summing to 1.7 min.", "Our DFT code, PBEsol+U single point (20 atoms, 192 k-points, spin-polarised): 14 s on 16 vCPUs (AMD EPYC).", "Our DFT code, PBEsol+U search for the lowest filling of the orbitals, 2 runs (20 atoms, 18 k-points, spin-polarised, light settings): 5 to 9 s each on 4 vCPUs (AMD EPYC).", "Our DFT code, PBEsol+U relaxation (20 atoms, 72 k-points, spin-polarised, 7 steps): 59 s on 16 vCPUs (AMD EPYC).", "Our DFT code, PBEsol+U single point with band energies, 2 runs (20 atoms, 160 k-points, spin-polarised): 20 s (bands at 13 k-points) and 31 s (bands at 117 k-points) on 16 vCPUs (AMD EPYC).", "Our DFT code, PBEsol+U DFPT permittivity and Born charges with their ground state (20 atoms, 160 k-points, 640-point k-mesh for the field's response in a reduced basis, spin-polarised): 8.9 min on 16 vCPUs (AMD EPYC).", "phono3py and FourPhonon, phonon Boltzmann transport with three-phonon scattering and randomly sampled four-phonon processes, after a fit of force constants to given forces (20 atoms, 315 three-phonon q-points): 4.8 min on 16 vCPUs (Intel Xeon).", "Together these used 49 vCPU-hours."]}}